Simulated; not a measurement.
{"material": "amorphous SiO₂/largely crystalline HfO₂ with an oxide layer of 75% Ge and 25% Sr", "family": "dipole layers between amorphous silica and largely crystalline hafnia", "design": {"dopant": "Ge", "codopant": "Sr", "share": 25}, "added_cations_1e14_per_cm2": {"Ge": 5.44, "Sr": 1.81}, "method": "Learned potentials made this structure. NEP89 quenched the two films, and PET-MAD relaxed them, and then, with every mass set to 25 u, melted the middle of the stack at 5000 K, held it at 3200 K for 4.5 ps, cooled it to 1400 K in 9 ps and then to 100 K, and relaxed it. r²SCAN at 500 eV (PAW, Γ point, dipole correction) then relaxed it for up to 12 steps, towards 0.12 eV/Å. Atoms tagged 0 stayed where the potentials put them, and those tagged 2 moved as one body. The undoped stacks' and crystalline oxides' values were calculated beforehand in the DFT code, with the same PAW files. A threshold shift is the vacuum step of a blank, which is the same stack with a layer of HfO₂, less this stack's.", "check_against_measurements": "This method missed its check: for six elements, differences between mean shifts were 0.32 V off, where 0.25 was allowed and predicting no change gives 0.44. That supports a large change's direction, and not its size. The other quantities are unchecked. No measured shift was compared for Ge. Measured with Sr alone, in other stacks: the most negative of five caps of unknown dose (Kirsch et al., Applied Physics Letters, 2008), whose shifts were 0.25 to 0.6 V in size (Sivasubramani et al., VLSI Symposium 2007).", "limits": "There is no silicon channel, gate metal or fixed charge, and the layer was put at the interface by hand. The potentials have no explicit long-range electrostatics. PET-MAD's energies favour large dipoles more than r²SCAN's do, so it probably exaggerates differences between layers. The slab's free faces can set its gap. The melt's height is fixed by an assumed volume for each oxide, which the added thickness mostly repeats.", "note": "This is one small glass. Its step scatters from glass to glass by 0.6 to 1.2 V, depending on the layer, so only the mean of many is a prediction. A state's shares are as the DFT code divides it among the atoms, and another division would give other shares.", "zero_of_the_shifts": "The blank only adds HfO₂ to HfO₂, which should shift nothing, yet its vacuum step lies 0.26 ± 0.05 V from that of the stack with no layer, for an unknown cause. So the zero of these shifts is unsure by about that much, and those from the blank were mostly more negative than the measured ones.", "threshold_shift_of_all_cells_V": {"mean": -0.5, "standard_error": 0.07, "cells": 128, "mean_from_the_stack_with_no_layer": -0.235}, "r2SCAN": {"vacuum_step_hafnia_less_silica_eV": -0.579, "slab_gap_eV": 3.438, "highest_filled_state_shares": {"O": 0.93, "Si": 0.0, "Hf": 0.05, "Ge": 0.0, "Sr": 0.02}, "lowest_empty_state_shares": {"O": 0.6, "Si": 0.02, "Hf": 0.05, "Ge": 0.31, "Sr": 0.02}, "threshold_shift_V": -1.212, "largest_force_left_eV_per_angstrom": 0.105, "dopants": {"Ge": {"effective_coordination_number": 4.25, "oxygen_bond_angstrom": 1.778, "share_of_its_oxygens_on_Si": 0.16, "share_of_its_oxygens_on_Hf": 0.58}, "Sr": {"effective_coordination_number": 4.79, "oxygen_bond_angstrom": 2.567, "share_of_its_oxygens_on_Si": 0.42, "share_of_its_oxygens_on_Hf": 0.33}}, "Si_O_Si_bridges": 47, "oxygens_on_one_Si": 3, "O_O_bonds": 0}, "structure_from_the_learned_potentials": {"cell_angstrom": [10.5, 10.5, 29.0], "elements": "O O Si O Si O Si O O O O Si O Si O O Si O O O O O O Si O O O O Si O O O Si Si Si O O Si O O Si O Si O O Si Si O O Si O Si Si O Si Si O O O O O O O O O O O Si O O Si Si Hf O O Hf O Hf Hf O O O O O O Hf O Hf O O O O O Hf Hf O Hf Hf O O Hf Hf O O Hf Hf Hf O O Hf O Hf O O O O O O Hf Hf O O O Hf O Hf O O O O O O O O O O O O Hf O O O Hf Hf Ge O O O Ge Ge Ge O Sr O Sr O O O O O Ge O O O Ge O", "tags": "1110001100010010101011111100111101111010010011000101000010111001101101012222221122122222112122221221112112112121112222121212112111211111211211211111111111111111111111", "positions_angstrom": [[7.123, 4.853, 10.608], [3.352, 5.584, 10.152], [0.557, 6.117, 10.697], [10.055, 2.446, 8.988], [4.059, 4.326, 6.038], [10.076, 6.903, 7.83], [3.336, 5.346, 11.82], [7.836, 1.065, 12.4], [9.13, 8.247, 5.951], [6.52, 6.773, 7.793], [8.006, 0.011, 5.883], [4.938, 9.184, 10.799], [5.602, 4.932, 5.972], [1.937, 6.441, 5.73], [1.191, 7.316, 9.78], [5.473, 0.71, 6.62], [6.674, 5.392, 12.091], [7.048, 4.171, 8.025], [7.342, 4.444, 13.294], [9.766, 10.467, 7.736], [9.008, 0.353, 10.179], [5.59, 7.996, 9.924], [3.743, 9.752, 9.828], [3.088, 0.708, 9.471], [6.84, 2.364, 10.324], [9.902, 6.89, 11.563], [3.003, 5.303, 5.192], [2.064, 6.485, 7.355], [9.002, 0.115, 11.764], [5.078, 5.554, 12.035], [3.909, 1.725, 10.433], [3.34, 3.738, 12.17], [3.913, 1.186, 6.464], [8.477, 7.654, 11.336], [6.515, 3.781, 9.548], [6.013, 10.393, 10.98], [1.55, 5.548, 11.804], [9.46, 9.825, 6.246], [4.918, 3.763, 9.453], [7.665, 1.368, 8.078], [1.809, 9.397, 5.987], [8.14, 7.808, 9.76], [6.841, 5.403, 6.969], [6.835, 9.361, 7.996], [8.676, 9.072, 12.091], [0.557, 3.375, 9.848], [6.793, 7.977, 8.852], [0.389, 10.054, 5.462], [3.007, 0.001, 5.755], [3.769, 2.22, 11.972], [3.948, 2.685, 5.746], [3.456, 4.354, 9.104], [1.074, 7.456, 8.19], [0.328, 6.162, 5.425], [9.141, 1.09, 8.752], [9.542, 6.713, 6.303], [2.526, 1.306, 12.546], [3.537, 4.511, 7.519], [1.583, 0.642, 10.129], [5.288, 1.928, 12.552], [10.444, 4.878, 9.854], [3.166, 1.264, 7.91], [1.465, 8.93, 7.55], [0.579, 2.715, 11.339], [3.149, 6.392, 13.136], [2.218, 7.992, 5.225], [0.01, 0.372, 12.344], [6.466, 1.349, 11.531], [8.254, 5.712, 6.19], [2.09, 3.457, 9.313], [6.946, 0.243, 7.126], [1.18, 1.236, 11.617], [9.771, 8.975, 23.371], [2.768, 2.478, 21.802], [8.016, 4.882, 23.797], [8.02, 1.067, 22.282], [9.766, 2.48, 21.799], [4.518, 1.067, 22.285], [4.211, 4.974, 17.9], [8.117, 1.324, 20.215], [2.768, 7.725, 21.785], [1.019, 10.119, 23.803], [4.679, 6.854, 16.798], [8.022, 10.124, 23.803], [9.77, 5.198, 21.983], [6.27, 8.976, 23.375], [6.268, 10.452, 21.993], [1.021, 6.313, 22.265], [6.914, 6.974, 17.823], [8.009, 3.868, 19.925], [4.516, 10.123, 23.808], [1.289, 9.08, 19.4], [9.774, 7.726, 21.783], [2.77, 3.731, 23.383], [6.269, 3.734, 23.379], [8.017, 2.438, 23.754], [2.566, 2.582, 19.63], [9.768, 3.732, 23.381], [9.771, 10.452, 21.987], [6.27, 4.357, 18.176], [4.551, 0.204, 18.46], [8.086, 5.344, 18.444], [4.521, 2.436, 23.759], [4.32, 3.794, 19.662], [6.328, 7.89, 19.617], [1.019, 1.066, 22.281], [9.766, 2.781, 19.733], [1.141, 6.662, 20.164], [1.019, 7.677, 23.741], [9.93, 8.158, 19.644], [1.02, 4.876, 23.799], [0.92, 5.321, 18.624], [0.931, 3.954, 20.11], [4.624, 9.169, 19.861], [6.269, 5.199, 21.977], [8.022, 7.683, 23.736], [6.264, 2.478, 21.798], [2.771, 5.196, 21.985], [2.964, 7.902, 19.668], [8.02, 6.316, 22.263], [1.4, 8.47, 16.273], [4.521, 4.88, 23.799], [7.87, 6.504, 20.13], [2.769, 8.974, 23.373], [0.88, 1.417, 20.102], [8.031, 0.167, 18.628], [1.015, 2.433, 23.756], [4.598, 6.603, 19.953], [7.548, 5.401, 16.008], [4.425, 1.351, 20.137], [6.271, 7.729, 21.784], [5.059, 0.33, 16.175], [9.802, 4.227, 18.105], [4.336, 4.111, 16.256], [0.345, 0.827, 16.07], [6.246, 1.512, 18.303], [4.523, 7.682, 23.736], [8.038, 9.067, 19.909], [6.151, 2.94, 19.721], [2.769, 10.45, 21.99], [9.816, 6.725, 18.303], [3.316, 9.097, 17.758], [4.52, 6.315, 22.264], [1.219, 10.083, 17.54], [9.342, 1.625, 16.235], [2.556, 6.607, 17.92], [9.775, 9.684, 18.159], [2.696, 1.049, 18.138], [6.355, 6.824, 16.042], [3.098, 7.835, 16.513], [8.494, 4.654, 14.653], [5.751, 6.5, 14.359], [0.863, 7.097, 13.82], [6.938, 8.434, 15.434], [5.973, 2.669, 15.816], [6.367, 9.481, 18.002], [7.916, 0.443, 16.287], [2.366, 3.991, 18.087], [9.202, 1.797, 17.983], [9.982, 5.393, 14.47], [4.482, 7.42, 13.596], [3.548, 8.289, 14.843], [4.573, 8.617, 12.281], [8.578, 2.921, 15.311], [6.48, 9.874, 16.225], [7.37, 6.864, 12.179]]}, "structure_after_r2SCAN": {"cell_angstrom": [10.5, 10.5, 29.0], "elements": "O O Si O Si O Si O O O O Si O Si O O Si O O O O O O Si O O O O Si O O O Si Si Si O O Si O O Si O Si O O Si Si O O Si O Si Si O Si Si O O O O O O O O O O O Si O O Si Si Hf O O Hf O Hf Hf O O O O O O Hf O Hf O O O O O Hf Hf O Hf Hf O O Hf Hf O O Hf Hf Hf O O Hf O Hf O O O O O O Hf Hf O O O Hf O Hf O O O O O O O O O O O O Hf O O O Hf Hf Ge O O O Ge Ge Ge O Sr O Sr O O O O O Ge O O O Ge O", "tags": "1110001100010010101011111100111101111010010011000101000010111001101101012222221122122222112122221221112112112121112222121212112111211111211211211111111111111111111111", "positions_angstrom": [[6.908, 5.085, 10.561], [3.33, 5.659, 10.043], [0.479, 6.075, 10.656], [10.055, 2.446, 8.988], [4.059, 4.326, 6.038], [10.076, 6.903, 7.83], [3.189, 5.503, 11.717], [7.866, 1.102, 12.381], [9.13, 8.247, 5.951], [6.52, 6.773, 7.793], [8.006, 0.011, 5.883], [4.957, 9.348, 10.661], [5.602, 4.932, 5.972], [1.937, 6.441, 5.73], [1.152, 7.302, 9.785], [5.473, 0.71, 6.62], [6.435, 5.754, 11.981], [7.048, 4.171, 8.025], [7.007, 4.945, 13.289], [9.766, 10.467, 7.736], [9.041, 0.37, 10.186], [5.602, 8.057, 9.931], [3.814, 9.84, 9.616], [3.084, 0.774, 9.464], [6.931, 2.53, 10.365], [9.822, 6.846, 11.5], [3.003, 5.303, 5.192], [2.064, 6.485, 7.355], [9.061, 0.181, 11.77], [4.859, 5.948, 11.991], [3.901, 1.77, 10.449], [3.496, 3.896, 12.171], [3.913, 1.186, 6.464], [8.492, 7.739, 11.279], [6.475, 3.883, 9.553], [6.08, 10.525, 10.83], [1.48, 5.304, 11.616], [9.46, 9.825, 6.246], [4.885, 3.757, 9.447], [7.665, 1.368, 8.078], [1.809, 9.397, 5.987], [8.177, 7.894, 9.705], [6.841, 5.403, 6.969], [6.835, 9.361, 7.996], [8.863, 9.107, 12.092], [0.518, 3.414, 9.841], [6.793, 7.977, 8.852], [0.389, 10.054, 5.462], [3.007, 0.001, 5.755], [3.802, 2.344, 11.963], [3.948, 2.685, 5.746], [3.427, 4.371, 9.094], [1.074, 7.456, 8.19], [0.328, 6.162, 5.425], [9.141, 1.09, 8.752], [9.542, 6.713, 6.303], [2.54, 1.486, 12.582], [3.537, 4.511, 7.519], [1.618, 0.664, 10.194], [5.332, 2.011, 12.514], [10.33, 4.881, 9.759], [3.166, 1.264, 7.91], [1.465, 8.93, 7.55], [0.52, 2.749, 11.331], [2.778, 6.8, 12.744], [2.218, 7.992, 5.225], [0.066, 0.419, 12.382], [6.514, 1.44, 11.494], [8.254, 5.712, 6.19], [2.062, 3.474, 9.318], [6.946, 0.243, 7.126], [1.212, 1.328, 11.651], [9.336, 10.003, 22.997], [2.332, 3.506, 21.428], [7.581, 5.91, 23.424], [7.585, 2.096, 21.908], [9.33, 3.508, 21.425], [4.083, 2.096, 21.912], [3.795, 5.941, 17.559], [7.648, 2.336, 19.833], [2.332, 8.753, 21.412], [0.584, 11.148, 23.429], [4.302, 7.867, 16.549], [7.587, 11.152, 23.43], [9.334, 6.226, 21.609], [5.835, 10.004, 23.001], [5.833, 11.48, 21.619], [0.586, 7.341, 21.892], [6.579, 8.002, 17.49], [7.605, 4.863, 19.572], [4.081, 11.151, 23.434], [0.868, 10.057, 19.036], [9.339, 8.754, 21.409], [2.334, 4.759, 23.01], [5.833, 4.762, 23.005], [7.582, 3.466, 23.381], [2.15, 3.565, 19.258], [9.332, 4.76, 23.007], [9.335, 11.48, 21.613], [5.838, 5.421, 17.897], [4.132, 1.207, 18.059], [7.693, 6.323, 18.101], [4.085, 3.464, 23.385], [3.889, 4.771, 19.306], [5.894, 8.893, 19.258], [0.584, 2.095, 21.907], [9.347, 3.757, 19.366], [0.704, 7.656, 19.793], [0.584, 8.705, 23.367], [9.48, 9.122, 19.264], [0.584, 5.904, 23.425], [0.497, 6.281, 18.271], [0.515, 4.938, 19.752], [4.186, 10.175, 19.468], [5.834, 6.227, 21.604], [7.587, 8.711, 23.363], [5.829, 3.506, 21.425], [2.336, 6.224, 21.611], [2.538, 8.902, 19.319], [7.585, 7.344, 21.89], [0.976, 9.413, 15.922], [4.085, 5.908, 23.426], [7.486, 7.538, 19.767], [2.334, 10.002, 23.0], [0.46, 2.402, 19.741], [7.599, 1.134, 18.268], [0.58, 3.461, 23.382], [4.165, 7.608, 19.601], [7.264, 6.356, 15.804], [4.01, 2.341, 19.748], [5.836, 8.757, 21.411], [4.65, 1.282, 15.742], [9.392, 5.178, 17.747], [3.984, 5.078, 15.922], [-0.026, 1.694, 15.67], [5.829, 2.511, 17.891], [4.088, 8.71, 23.363], [7.591, 10.077, 19.556], [5.747, 3.926, 19.341], [2.334, 11.478, 21.616], [9.412, 7.692, 17.921], [2.896, 10.084, 17.342], [4.084, 7.343, 21.89], [0.816, 11.025, 17.184], [8.976, 2.457, 15.921], [2.127, 7.567, 17.566], [9.347, 10.619, 17.795], [2.268, 2.019, 17.764], [5.98, 7.748, 15.786], [2.663, 8.732, 16.198], [8.207, 5.505, 14.529], [5.386, 7.135, 14.21], [0.491, 8.122, 13.694], [6.414, 9.338, 15.027], [5.548, 3.614, 15.253], [5.927, 10.458, 17.619], [7.53, 1.326, 15.924], [1.943, 4.956, 17.713], [8.869, 2.685, 17.652], [9.643, 6.317, 14.268], [4.051, 7.82, 13.36], [2.928, 8.722, 14.431], [4.392, 9.021, 12.128], [8.25, 3.815, 15.144], [6.057, 10.805, 15.837], [7.227, 7.169, 12.064]]}, "run_times": ["melt and quench of 2 cells with the learned potential PET-MAD, 64 runs (166 atoms): 2,012 to 7,295 s each on 4 vCPUs (AMD EPYC, Intel Xeon).", "r²SCAN relaxation, 128 runs (166 atoms): 103 to 1,021 s each on 16 vCPUs (AMD EPYC, Intel Xeon).", "HSE06 single point, 4 runs (166 atoms): 735 to 802 s each on 16 vCPUs (AMD EPYC, Intel Xeon)."]}